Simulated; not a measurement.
{"formula": "HgCd2Te2Se", "space_group": "Cmc2_1", "property": "point defect", "of": {"defect": "Hg vacancy"}, "method": {"name": "DD-RSH-CAM supercell at one k-point, with the atoms held where r²SCAN+rVV10 left them after a search in PBEsol, and corrected for its size", "program": "VASP 6.6.1, with our DFT code for the band gap and the permittivities, and pydefect 0.10.1 for the correction"}, "notes": ["Charges from +4 to −2 were calculated, in a supercell of 48 atoms whose images lie 10.8 Å apart. There, at one mean-value k-point, away from Γ, VASP relaxed 33 defect structures with PBEsol, and then, with r²SCAN+rVV10, the best at each charge that the defect held. A relaxation stops, often at its first step in the second functional, once it is predicted to gain under 4 meV more in the first or 8 meV in the second, and that gain is counted. One that runs out of steps may have up to 50 meV left. The size correction (after Kumagai and Oba) uses a static permittivity of 12.6 to 13.7 by axis.", "VASP then ran DD-RSH-CAM on seven of the defect's structures and on the perfect cell, with the atoms held. Those are the states that were stable in r²SCAN or might become so, and the hybrid hasn't tested any other charge. The valence-band top is the perfect cell's highest level, moved by r²SCAN's step from its k-point to the true top, and the gap of 1.3 eV is DD-RSH-CAM's by our DFT code. These values leave out spin–orbit coupling, which narrows the ground state's gap by 0.19 eV. DD-RSH-CAM's share of exact exchange falls from 100% at short range to 12% at long range, which is the inverse of the crystal's electronic permittivity, and is half way between at 0.4 Å.", "At a charge of 0 or above, the vacancy's holes can bond the anions around it in many ways. So further starting structures brought those anions together, or moved one towards the empty site. The most promising new structures, if any, were also relaxed in r²SCAN+rVV10, and count where it finds them clearly lower. A still lower one isn't ruled out.", "The remaining notes are on the crystal's structure and ground state.", "Without spin–orbit coupling, a narrow gap in r²SCAN+rVV10 of a compound of Sb, Te, Hg or Tl can be too wide as well as too narrow.", "With spin–orbit coupling a gap in r²SCAN+rVV10 is usually too narrow, so it needn't be nearer the real one than the gap without."], "caution": "Some of these results are doubtful; see the notes after them.", "structure": {"cell": {"a": 13.528, "b": 7.801, "c": 7.404}, "sites": [["Hg", "4a", 0, 0.1631, 0], ["Cd", "8b", 0.158, 0.3232, 0.4751], ["Te", "8b", 0.1656, 0.3336, 0.8561], ["Se", "4a", 0, 0.1575, 0.361]], "relaxed_in": "r²SCAN+rVV10", "starting_structure": "a calculated one from the Alexandria database"}, "values": {"host_band_gap_eV": 1.35, "stable_charges": [2, 0, -2], "transition_levels": [{"charges": "+2/0", "above_valence_band_eV": 0.33, "below_conduction_band_eV": 1.01}, {"charges": "0/-2", "above_valence_band_eV": 0.69, "below_conduction_band_eV": 0.66}]}, "ground_state": {"method": "r²SCAN+rVV10", "program": "our DFT code", "energy_above_hull_meV_per_atom": 35, "magnetic_order": "none"}, "notes_on_the_results": {"notes": ["A hybrid can put a charge's structures and spins in another order than r²SCAN+rVV10 does, and tends to favour bonds between anions. So any other one that r²SCAN+rVV10 had relaxed was to be repeated too, if by r²SCAN+rVV10's differences of energy it would come within 0.2 eV of being stable in DD-RSH-CAM, or within 0.8 eV where it has more such bonds than r²SCAN+rVV10's choice. That added one run, at a charge of +2. For the charge of +2, a state with one more such bond lies 0.08 eV below the first one that DD-RSH-CAM ran, and takes its place. r²SCAN+rVV10 had put it about as low as its own choice.", "As the Fermi level rises through the gap, the defect's charge goes from +2 to 0, then −2. (+2/0) lies 0.33 eV above the valence-band top and 1.01 eV below the conduction-band bottom. It takes more than one electron at once (negative U), and there the charge +1 lies 0.28 eV higher. (0/−2) lies 0.69 eV above the valence-band top and 0.66 eV below the conduction-band bottom. It takes more than one electron at once (negative U), and there the charge −1 lies 0.21 eV higher.", "Counting from the valence-band top, the study from r²SCAN+rVV10's energies, in HSE06's gap of 1.0 eV, has (+2/0) at 0.02 eV; (0/−2) at 0.40 eV. That puts (+2/0) 0.99 eV and (0/−2) 0.61 eV below HSE06's conduction-band bottom.", "At a charge of −2, its 2 nearest Se (at first 2.67 to 2.70 Å away) move about 0.2 Å inwards, and its 2 nearest Te (at first 2.81 Å away) move about 0.35 Å inwards. At a charge of 0, its 2 nearest Se (at first 2.67 to 2.70 Å away) move about 0.3 Å inwards, and its 2 nearest Te (at first 2.81 Å away) move about 0.7 Å inwards, and two Te have formed a bond of 2.82 Å. At a charge of +2, one Te atom nearby moves 3.4 Å, into the empty site, and then has 2 Se at 2.77 Å and 1 Te at 2.88 Å.", "At a charge of +2 it has in effect become Te on Hg's site beside a vacancy of Te. No barrier to that change was calculated, so a plain vacancy may persist, with other levels. Only the nearest neighbours are listed, so longer bonds may be left out."], "on_the_method": {"known_error": "This sort of defect wasn't checked systematically, but donors' levels deeper than 0.1 eV were 0.4 eV from measured ones on average, and anion vacancies' 0.2 eV."}}, "run_times": {"this_property": ["Our DFT code, r²SCAN DFPT permittivity and Born charges with their ground state (12 atoms, 5×5×5 k-mesh, further k-points of its own for the field's response): 9.0 min on 4 vCPUs (Intel Xeon Platinum 8488C).", "Our DFT code, RPA@r²SCAN dielectric matrix at one q-point with its ground state (12 atoms, 2 k-points, 1,630 empty bands, 150 eV screening cutoff): 71 s on 16 vCPUs (AMD EPYC).", "Our DFT code, DD-RSH-CAM single point (12 atoms, 36 k-points): 3.7 min on 16 vCPUs (AMD EPYC).", "Our DFT code, r²SCAN single point, 2 runs (12 atoms): 14 s (3×3×3 k-mesh) and 35 s (5×5×5 k-mesh) on 4 vCPUs (AMD EPYC).", "Our DFT code, r²SCAN single point with band energies (12 atoms, 72 k-points, bands at 76 k-points): 23 s on 16 vCPUs (AMD EPYC).", "Our DFT code, r²SCAN single point with band energies (12 atoms, 72 k-points, bands at 4 k-points): 23 s on 4 vCPUs (AMD EPYC).", "Our DFT code, HSE06 single point (12 atoms, 36 k-points): 2.3 min on 16 vCPUs (AMD EPYC).", "Our DFT code, r²SCAN single point with band energies (12 atoms, 60 k-points, bands at 4 k-points): 24 s on 4 vCPUs (AMD EPYC).", "Our DFT code, r²SCAN DFPT Γ-point phonons, permittivity and Born charges with their ground state (12 atoms, 5×5×5 k-mesh, further k-points of its own for the field's response): 3.7 min on 16 vCPUs (AMD EPYC).", "pydefect, finite-size charge corrections, 39 runs: 2 to 3 s each on 4 vCPUs (AMD EPYC), summing to 84 s.", "Its runs, timed or not, include those on the perfect crystal, and the semilocal search for the defect's structures."]}}